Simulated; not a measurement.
{"material": "I4/mcm Ir₃Si(001) on Im-3m Nb(100)", "family": "joints between two conductors", "design": {"substrate": "Nb", "film": "Ir3Si", "fit": 1}, "method": "One abrupt interface between two stoichiometric slabs in vacuum, at 0 K, with the film strained to the substrate. Indices are on the axes of each space group's standard setting. Each crystal was relaxed beforehand in r²SCAN+rVV10 in VASP. The learned potential PET-MAD ranked its faces and endings, and with D3 chose the arrangement, and but for magnetic metals and some other magnets set the film's thinning and inner displacements and each slab's far face, which DFT holds as they are. r²SCAN+rVV10 in our DFT code (PAW, 480 eV, dipole correction) relaxed up to 6 Å on each side of the interface, and the same atoms of each slab alone, for up to three pairs of endings. The values are those of the pair with the highest work of separation less the cost of its two cuts, which is the potential's less what the bare slabs gain in DFT.", "check_against_measurements": {"summary": "The works were compared with published values for 30 pairs. The 6 pairs of solid elements, whose values rest on estimated surface energies, were 0.27 J/m² off (root mean square), but the 24 of a metal on a carbide, nitride or boride, mostly measured as liquid drops and then raised by 28% (the median by which the solid metals' calculated surface energies exceed their liquids' measured surface tensions), were 1.3 J/m² too high on average, and their differences hardly beat predicting none (1.15 against 1.26 J/m²). The work functions of 41 faces, nearly all of elements, were 0.31 eV off, and 0.11 eV too low on average. Works between other compounds, and the distance, are unchecked. About a fifth of the library was added after this comparison: most of its magnets, ordered alloys and semimetals, every crystal of over 24 atoms, and those with Pr, Nd or a noble gas.", "properties": {"work of separation": {"bar": "missed, with an error in a change of 1.18 J/m², against a bar of 0.45 and 1.44 for predicting no change", "least_change_taken_as_resolved": "1.45 J/m²"}, "contact potential": {"bar": "missed, with an error in a change of 0.41 eV, against a bar of 0.30 and 0.82 for predicting no change", "least_change_taken_as_resolved": "0.45 eV"}}}, "warnings": ["Nothing tests whether the two crystals would react, or whether this interface could be grown. Other faces, endings or oxygen contents can give very different values."], "substrate": {"formula": "Nb", "space_group": "Im-3m", "lattice_lengths_A": [3.294, 3.294, 3.294], "face": "(100)", "cells_in_the_ending": 1, "outer_planes_before_relaxing": "Nb, Nb at 1.6 Å", "bare_work_function_eV": 3.65}, "film": {"formula": "Ir3Si", "space_group": "I4/mcm", "lattice_lengths_A": [5.228, 5.228, 7.962], "face": "(001)", "cells_in_the_ending": 1, "outer_planes_before_relaxing": "Ir₄, Ir₂Si₂ at 2.0 Å", "note": "The lattice lengths are the unstrained crystal's, and the bare levels the strained film's.", "bare_work_function_eV": 5.36}, "fit": "2 cells of Ir₃Si(001) on 5 of Nb(100), with [1-10] along [02-1], in 54.3 Å² and 83 atoms; the film is strained by −0.4% and −0.4% in the plane and +0.3% along its normal", "values": {"work_of_separation_J_per_m2": 5.62, "shortest_distance_across_A": 2.61, "contact_potential_eV": 1.71}, "standard_errors": {}, "definitions": {"work_of_separation_J_per_m2": "The energy to part the interface into two relaxed slabs, with the film still strained.", "shortest_distance_across_A": "The shortest distance between an atom of the substrate and one of the film.", "contact_potential_eV": "The film's work function less the substrate's, on the bare faces that join."}, "search": ["the learned potential PET-MAD, with D3's dispersion, relaxed 32 placings of 2 pairs of endings, and has a work of separation of 5.65 J/m² for this one", "Ir₃Si ends, before relaxing and in one cell of its face, in Ir₄, Ir₂Si₂ at 2.0 Å"], "other_endings": ["in the same DFT with Ir₃Si ending in Ir₂Si₂, Ir₄ at 2.0 Å, which ranks 0.82 J/m² behind: contact potential +1.33 eV and work of separation 4.79 J/m² (its joined cell's furthest atom, of Ir, moved 1.31 Å; less sure, for a rearranged joined cell)"], "bonding": "shortest distance across 2.61 Å (Ir–Nb, the film's atom first); contacts within 1.17 times their covalent radii and 0.7 Å of both atoms' shortest: Ir–Nb 29.5 per nm² at 2.61–2.83 Å", "structure": {"cell_A": [[3.294, 6.588, 0.0], [-6.588, 3.294, 0.0], [0.0, 0.0, 35.84]], "symbols": "Nb Nb Nb Nb Nb Nb Nb Nb Nb Nb Nb Nb Nb Nb Nb Nb Nb Nb Nb Nb Nb Nb Nb Nb Nb Nb Nb Nb Nb Nb Nb Nb Nb Nb Nb Ir Ir Si Si Ir Ir Ir Ir Ir Ir Si Si Ir Ir Ir Ir Ir Ir Si Si Ir Ir Ir Ir Ir Ir Si Si Ir Ir Ir Ir Ir Ir Si Si Ir Ir Ir Ir Ir Ir Si Si Ir Ir Ir Ir", "substrate_atoms": 35, "positions_from_the_learned_potential_A": [[-0.0, 3.29, 6.98], [-1.65, 4.94, 8.45], [-3.29, 3.29, 10.11], [-1.65, 4.94, 11.77], [-3.3, 3.25, 13.4], [-1.59, 4.86, 15.05], [-3.61, 3.2, 16.72], [-0.0, 6.58, 6.98], [-1.65, 8.23, 8.45], [-3.29, 6.59, 10.11], [-1.65, 8.24, 11.77], [-3.24, 6.58, 13.41], [-1.73, 8.19, 15.05], [-3.19, 6.27, 16.72], [-3.3, 3.29, 6.98], [-4.94, 4.94, 8.45], [-6.59, 3.29, 10.11], [-4.94, 4.94, 11.77], [3.25, 6.61, 13.41], [-4.94, 4.95, 14.95], [-0.1, 0.33, 16.71], [-3.3, 6.58, 6.98], [1.65, 4.94, 8.45], [0.0, 3.29, 10.11], [1.65, 4.94, 11.77], [0.02, 3.35, 13.41], [1.73, 5.0, 15.04], [0.33, 3.41, 16.72], [3.29, 6.58, 6.98], [-1.65, 1.64, 8.45], [0.0, 6.59, 10.11], [-1.65, 1.65, 11.77], [0.0, 6.59, 13.41], [-1.69, 1.74, 15.04], [0.0, 6.6, 16.85], [-4.95, 4.94, 28.82], [-1.65, 3.29, 28.82], [-0.82, 0.82, 28.86], [0.82, 4.12, 28.86], [-5.36, 3.09, 26.84], [-4.54, 6.79, 26.84], [-3.1, 4.53, 26.84], [-0.21, 2.06, 26.84], [-1.65, 3.3, 24.86], [-4.95, 4.94, 24.86], [0.82, 4.12, 24.86], [-0.83, 0.82, 24.85], [-3.71, 6.38, 22.87], [-6.18, 3.51, 22.87], [0.21, 2.88, 22.87], [-3.51, 3.7, 22.86], [-4.94, 4.94, 20.85], [-1.65, 3.3, 20.88], [-0.86, 0.78, 20.9], [0.76, 4.14, 20.9], [-5.31, 3.09, 18.86], [-4.58, 6.81, 18.87], [-3.08, 4.58, 18.86], [-0.22, 2.02, 18.86], [-0.0, 6.59, 28.82], [-3.3, 8.23, 28.82], [-2.47, 5.76, 28.86], [-4.12, 2.47, 28.86], [-0.42, 4.74, 26.84], [-2.89, 1.85, 26.84], [1.85, 6.18, 26.84], [-1.86, 7.0, 26.84], [-3.3, 8.24, 24.86], [-0.01, 6.59, 24.86], [-4.13, 2.47, 24.86], [-2.48, 5.77, 24.85], [-2.06, 1.44, 22.87], [-1.25, 5.15, 22.87], [-1.45, 7.83, 22.87], [1.43, 5.35, 22.87], [0.0, 6.59, 20.89], [-3.29, 8.24, 20.88], [-2.46, 5.81, 20.9], [-4.09, 2.45, 20.9], [-0.43, 4.73, 18.85], [-2.88, 1.87, 18.87], [1.87, 6.17, 18.85], [-1.88, 7.01, 18.87]], "relaxed_positions_A": [[-0.0, 3.29, 6.98], [-1.65, 4.94, 8.45], [-3.29, 3.29, 10.11], [-1.65, 4.94, 11.77], [-3.3, 3.26, 13.41], [-1.59, 4.88, 15.03], [-3.6, 3.21, 16.72], [-0.0, 6.58, 6.98], [-1.65, 8.23, 8.45], [-3.29, 6.59, 10.11], [-1.65, 8.24, 11.77], [-3.26, 6.58, 13.41], [-1.71, 8.18, 15.03], [-3.2, 6.29, 16.72], [-3.3, 3.29, 6.98], [-4.94, 4.94, 8.45], [-6.59, 3.29, 10.11], [-4.94, 4.94, 11.77], [3.26, 6.6, 13.41], [-4.94, 4.95, 14.95], [-0.09, 0.31, 16.72], [-3.3, 6.58, 6.98], [1.65, 4.94, 8.45], [0.0, 3.29, 10.11], [1.65, 4.94, 11.77], [0.01, 3.33, 13.41], [1.72, 5.01, 15.03], [0.3, 3.39, 16.72], [3.29, 6.58, 6.98], [-1.65, 1.64, 8.45], [0.0, 6.59, 10.11], [-1.65, 1.65, 11.77], [0.0, 6.59, 13.38], [-1.71, 1.72, 15.03], [0.0, 6.6, 16.77], [-4.94, 4.95, 28.84], [-1.65, 3.3, 28.84], [-0.82, 0.83, 28.87], [0.82, 4.12, 28.87], [-5.36, 3.09, 26.85], [-4.53, 6.8, 26.85], [-3.09, 4.53, 26.85], [-0.21, 2.06, 26.85], [-1.65, 3.3, 24.88], [-4.94, 4.95, 24.87], [0.82, 4.12, 24.87], [-0.83, 0.83, 24.87], [-3.69, 6.37, 22.88], [-6.2, 3.52, 22.88], [0.22, 2.91, 22.88], [-3.52, 3.69, 22.88], [-4.95, 4.95, 20.86], [-1.65, 3.3, 20.87], [-0.86, 0.78, 20.9], [0.77, 4.15, 20.9], [-5.3, 3.1, 18.88], [-4.58, 6.8, 18.88], [-3.09, 4.59, 18.88], [-0.21, 2.01, 18.88], [-0.0, 6.59, 28.84], [-3.3, 8.24, 28.84], [-2.47, 5.77, 28.87], [-4.12, 2.47, 28.87], [-0.42, 4.74, 26.85], [-2.89, 1.86, 26.85], [1.85, 6.18, 26.85], [-1.86, 7.01, 26.85], [-3.3, 8.24, 24.88], [-0.0, 6.59, 24.87], [-4.12, 2.47, 24.87], [-2.48, 5.77, 24.87], [-2.05, 1.44, 22.89], [-1.25, 5.16, 22.89], [-1.44, 7.84, 22.89], [1.43, 5.34, 22.89], [-0.0, 6.59, 20.87], [-3.3, 8.24, 20.87], [-2.45, 5.82, 20.9], [-4.07, 2.45, 20.9], [-0.44, 4.72, 18.85], [-2.87, 1.88, 18.85], [1.87, 6.16, 18.85], [-1.88, 7.03, 18.85]], "largest_force_eV_per_A": 0.015}, "run_times": ["structure search with the learned potential PET-MAD and D3 (83 atoms): 169 s on 16 vCPUs (AMD EPYC).", "r²SCAN+rVV10 relaxation of a slab in our DFT code, 5 runs (35 to 83 atoms): 26 to 255 s each on 16 vCPUs (AMD EPYC, Intel Xeon).", "r²SCAN+rVV10 single point of a slab in our DFT code, 5 runs (35 to 83 atoms): 12 to 159 s each on 16 vCPUs (AMD EPYC, Intel Xeon)."]}